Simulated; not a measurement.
{"title": "Selective deposition: AlMe₃ [trimethylaluminium] on a layer of the inhibitor SiMe₂(NMe₂)₂ [bis(dimethylamino)dimethylsilane] on amorphous SiO₂ with 4.1 OH per nm²", "layer": {"each_molecule_binds_by": "SiMe₂(NMe₂)₂ + H* → SiC₄H₁₂N* + C₂H₇N", "molecules_in_the_full_cell": 3, "molecules_per_nm2": 2.1, "note": "The layer is taken as given here, whether or not it would form and last at a process's temperature."}, "notation": "A star marks what is bound to the surface, and an inhibitor's group is written as its formula in square brackets.", "series": [{"series": "Selective deposition: AlMe₃ [trimethylaluminium] on a layer of SiMe₂(NMe₂)₂ [bis(dimethylamino)dimethylsilane] on each surface", "what_changes": "the surface"}, {"series": "Selective deposition: each precursor on a layer of SiMe₂(NMe₂)₂ [bis(dimethylamino)dimethylsilane] on amorphous SiO₂ with 4.1 OH per nm²", "what_changes": "the precursor"}, {"series": "Selective deposition: AlMe₃ [trimethylaluminium] on a layer of each inhibitor on amorphous SiO₂ with 4.1 OH per nm²", "what_changes": "the inhibitor"}], "method": {"slab": "The slab was cut from a glass that the learned potential PET-MAD-S 1.6 quenched from the melt, and that r²SCAN+rVV10 relaxed to zero stress. Its lower part is held, and the cut bonds there are capped with H or OH. That potential chose which silanols to condense, and annealed the top, and r²SCAN+rVV10 then chose among several forms. Learned potentials proposed the layer's packing. For this record DFT relaxed all but the 34 held atoms of the slab's 152 (Si₃₂C₁₂H₄₅N₃O₆₀), in a periodic cell of 12.05 by 12.04 Å at 91° (1.45 nm²) that is 30 Å high. Those atoms and that height are the full layer's.", "dft": "Plane-wave PAW DFT, with a cutoff of 540 eV (around which the plane waves fade out), the Γ point alone, Gaussian smearing of 0.01 eV and a dipole correction. Each gas is one molecule in a box, at the same cutoff. Structures were converged on r²SCAN+rVV10's own forces, to 0.05 eV/Å, or at worst 0.1, unless a doubt says otherwise, by our optimiser, in which a learned potential only chooses the next point. Each energy is then a single point with a search for lower electronic states, magnetic ones included. The values in HSE06-D3(BJ), optB88-vdW, rev-vdW-DF2 and ωB97M-V are such single points on r²SCAN+rVV10's structures, and not those methods' own minima or saddles.", "search": "The structures were proposed by the potential PET-MAD (PET-MAD-S 1.6, learned from r²SCAN without spin), with D3(BJ) added. For binding, the whole precursor was dropped on the layer from up to 32 starts, and the lowest were briefly annealed with the layer. A reaction's own start counts as bound too, unless the potential's way in to it has a hump that would hinder it. A lower start behind such a hump is noted, or listed as a reaction if it binds by over 1.8 eV. Each search's energies count from the lowest, in DFT, of a few forms of the layer alone, among them any lower one that it had itself made. These reactions were searched, unless a note says otherwise: the sort that is fastest on the clean face and up to two others, at the roomiest places that the layer leaves, and the likeliest of a few sorts of attack on the inhibitor. For each, the precursor was lowered into the layer from up to 32 starts, held with its bonds half made, and annealed. The lowest structures were climbed to saddles, or scanned along those bonds. Where the top was low, the precursor was also drawn back out by stages, to look for a higher point on its way in. DFT then converged the best path's top and its products, but didn't follow the path between them. A saddle has a negative curvature in DFT along the reacting bonds, and may have soft unstable motions besides. Where none was reached, the top is a structure that springs held, without the springs' energy, which can lie above or below the true saddle. Where the way in has a top too, the values are for the one whose free energy at 500 K is estimated to be higher, and each rate takes whichever is higher by its own method and temperature. A second learned potential also annealed some of the best structures, and its structure is used where DFT found that clearly lower. A lower pose or path, or another reaction altogether, may exist.", "states": "All of these are r²SCAN+rVV10's, unless a key names another method. An atom's number is its place in the cell, and a bonded neighbour is any atom within about 1.3 times the sum of the covalent radii, which at a saddle can be a mere contact. Energies count from the surface before the step, with any arriving gas far away. A slab's gap and edges are those of the whole thin slab at its k-points, surface states and underside included, so they aren't the material's own. The dipole is the whole cell's, and is positive where its positive end is on top. The room above a site is the mean distance to the inhibitors' nearest heavy atom from points 1.5, 3 and 4.5 Å above it, each counted up to 6 Å. Positions are those of the precursor and the atoms that hold it, with the vacuum along +z.", "rates": "Rates are by transition-state theory, from each named method's energies on r²SCAN+rVV10's structures, with a value for each temperature. The spread is the range of the methods' logarithms. rev-vdW-DF2 and optB88-vdW are close kin, so their agreement shows little. Gases are ideal, with their translation, rigid rotation, symmetry number and spin. Calculated vibrations are r²SCAN+rVV10's harmonic ones, of the whole molecule and of the surface's light atoms that it engages. A small imaginary one counts as real, and any under 50 cm⁻¹ is raised to that. Estimated vibrations come from a rule of ours, which turns a gas's rigid motions into soft vibrations and is fitted to calculated ones, so their prefactors are only typical ones. On 919 calculated states, most of them outside that fit, it misses the free energy's thermal part by 12% on average (about 13-fold in a rate at 280 °C), and by far more with bulky ligands, so it's shifted to match a like calculated state where there is one. For a bulky precursor that is bonded or reacting on an insulator's layer, that shift instead comes from fits of ours to how tightly its structure is held, made on about 4,000 calculated states. With each face left out in turn, they miss those states' thermal part by 5% on average (about threefold in a rate at 250 °C). They're less sure in the most crowded states, and at a top that is no saddle. Every site is taken to cover 0.2 nm², to match the calculated one, to ignore its neighbours and to trap each molecule that strikes it while it's empty. Desorption follows from that by detailed balance. “At once” marks a constant over kT/h, about 10¹³ s⁻¹, where this theory fails and no spread is given. A reaction's rate is how fast an unreacted site is converted for good, if that were its only reaction. A product can fall back until its by-product leaves, or until a further step uses it up, which is assumed to take a second. Only the time that a site spends unreacted is counted, so a rate can exceed that step's. The rate includes the wait for a molecule, so it can't exceed the collisions, and methods that all reach that limit may still differ on the barrier. Tunnelling, other conformers and a weakly bound molecule's free gliding are left out, so the spread isn't the whole error. These are single steps on an ideal face, and not rates of growth."}, "known_errors": ["This method's transition states missed our check against measurements: r²SCAN+rVV10 put 18 of 19, mostly of small molecules on silicon and metals, lower against the gas than experiments do, and was off by 0.38 eV on average (76% of their mean size, or 3.7 decades in a rate at 250 °C), and rev-vdW-DF2 by 0.30 eV (59%). A second check judged r²SCAN+rVV10's mean errors by pass marks that we fixed beforehand. Its measurements are mostly of small molecules, and its desorptions mostly of weakly bound ones, near 200 K. The 55 free-energy barriers to desorption from metals were 22% off, mostly too high, which passes, but is no better than guessing one value for all (rev-vdW-DF2 was 30% off, mostly too low, and misses). Without Au and Ag r²SCAN+rVV10's error is 32%, which would miss. The 31 on bare oxides and graphite were 18% off, which passes (rev-vdW-DF2 was 29% off, and misses). The 20 prefactors of desorption were 1.5 decades off, mostly too high, which only just passes, but is no better than guessing one value for all. The 16 free-energy barriers to a first reaction on metals were 26% off, mostly too low, which misses (rev-vdW-DF2 was 26% off, mostly too low, and misses). The 14 free-energy barriers to a layer's decomposition on metals were 51% off, mostly too high, which misses, and is no better than guessing one value for all (rev-vdW-DF2 was 50% off, and misses). The worst was four times too high, in a perfect layer that left its fragments no free site, and 3 more layers gave no value. The 10 chances that a precursor reacts at a collision were 4.2 decades off, too high in 8, which misses, and is no better than guessing one value for all (rev-vdW-DF2 was 4.0 decades off, too high in 8, and misses). About half of those references are our estimates from the dose that saturates a face, whereas the calculation is for its best site. The 12 chances that H₂ or CH₄ reacts at a collision with a metal were 1.6 decades off, too high in 12, which passes (rev-vdW-DF2 was 1.0 decades off, too high in 10, and passes). The 43 full layers' densities were 27% off, which misses. On metals the outcome was right for 42 of 43 molecules that react on heating, and 18 of 27 that leave whole, which misses. Another 5 of its slowest cases hadn't ended. No rate was checked for a precursor of Mo, Ru or Hf, on a native oxide, or for any precursor on a layer.", "The layer is one packing in a small periodic cell, on an ideal slab, and a missing molecule repeats in every cell. A real layer has a range of gaps, and boundaries and dirt, and can spread aside to make room. A co-reactant can also change it, as by hydrolysing a silane's remaining ligands. So these numbers don't say whether a real film grows. No barrier in a layer has been checked against a measurement.", "Forty cases on layers were searched again, from another seed and with twice the effort. In r²SCAN+rVV10, 76 bound states moved by 0.06 eV on average (5% of the binding), and three were lower by 0.2 to 0.9 eV. 126 reactions' tops moved by 0.15 eV (13% of their mean distance from the gas's level): 12 were lower by 0.2 to 1.3 eV, and 14 higher by 0.2 to 1.0. So the fastest rate at 250 °C moved over a hundredfold on 17 of 75 faces. Both searches share their potentials and their rules for sites, and can miss the same path.", "Outside the rates, energies are electronic ones, extrapolated to no smearing, with no zero-point, thermal or entropy terms and no spin–orbit coupling. They hold for this slab and coverage, and the slab's size wasn't varied for this case.", "These are calculated steps on ideal slabs, and no forecast of whether or where a film grows, even where the methods agree. A rule that we built on such steps called 22 of 50 published cases of selective deposition rightly (44%), where always saying “no selectivity” gets 25.", "The SiO₂ slab isn't in its lowest form. The values here count from the slab as it was prepared, unless they say otherwise."], "doubts": ["This is one patch of 1.5 nm² of one glass, whose sites differ from each other and from other patches'. It has strained small rings, and hollows about 5 Å deep."], "on_the_full_layer": {"the_layer_alone": {"room_above_the_roomiest_site_Å": 3.6, "gap_eV": {"r²SCAN+rVV10": 3.87, "HSE06-D3(BJ)": 4.78}, "band_edges_from_the_vacuum_eV": {"r²SCAN+rVV10": {"highest_filled": -5.0, "lowest_empty": -1.13}, "HSE06-D3(BJ)": {"highest_filled": -5.66, "lowest_empty": -0.88}}, "dipole_e_Å": 0.12}, "binding": {"value": {"quantity": "adsorption energy of the whole precursor, which is negative where it binds", "eV": {"r²SCAN+rVV10": -1.29, "HSE06-D3(BJ)": -1.21, "optB88-vdW": -1.26, "rev-vdW-DF2": -1.12, "ωB97M-V": -1.3}, "agreement": "The slab's 5 methods with dispersion agree on the sign, and span 0.18 eV, or 14% of r²SCAN+rVV10's value."}, "held_by": "bonding of its Al to an inhibitor's N", "shortest_distances_Å": {"its Al to an inhibitor's N": 2.09}, "height_of_its_Al_above_the_undisturbed_layer's_highest_heavy_atom_Å": 1.8, "bader_charge_of_the_bound_molecule_e": 0.0}, "reactions": [{"sort": "exchange of its Me with the face's O–H", "equation": "O–H* + AlMe₃ → O–AlMe₂* + CH₄"}, {"sort": "an attack across the Si–O bond that anchors the inhibitor", "equation": "O–[C₄H₁₂NSi]* + AlMe₃ → O–AlMe₂* + [C₄H₁₂NSi]Me", "outcome": "DFT converged a saddle, which in the learned potential leads from the whole precursor to the products. On the way in between the inhibitors, the potential found no hump that lay above both its own top of the reaction and a level 1.1 eV under the gas.", "doubts": ["Some of these results are doubtful; see the notes after them."], "values": [{"quantity": "energy of the saddle, from the layer and the gas apart", "eV": {"r²SCAN+rVV10": 0.64, "HSE06-D3(BJ)": 0.73, "optB88-vdW": 0.62, "rev-vdW-DF2": 0.74, "ωB97M-V": 0.61}, "agreement": "The slab's 5 methods with dispersion agree on the sign, and span 0.13 eV, or 20% of r²SCAN+rVV10's value."}, {"quantity": "barrier, from the bound precursor to the saddle", "eV": {"r²SCAN+rVV10": 1.93, "HSE06-D3(BJ)": 1.94, "optB88-vdW": 1.88, "rev-vdW-DF2": 1.86, "ωB97M-V": 1.91}, "agreement": "The slab's 5 methods with dispersion span 0.08 eV, or 4% of r²SCAN+rVV10's value."}, {"quantity": "reaction energy with all the products on the surface, from the layer and the gas apart", "eV": {"r²SCAN+rVV10": -1.52, "HSE06-D3(BJ)": -1.41, "optB88-vdW": -1.49, "rev-vdW-DF2": -1.3, "ωB97M-V": -1.57}, "agreement": "The slab's 5 methods with dispersion agree on the sign, and span 0.27 eV, or 18% of r²SCAN+rVV10's value."}, {"quantity": "reaction energy with its last product in the gas, from the layer and the gas apart", "eV": {"r²SCAN+rVV10": -1.07, "HSE06-D3(BJ)": -0.94, "optB88-vdW": -0.95, "rev-vdW-DF2": -1.0, "ωB97M-V": -1.03}, "agreement": "The slab's 5 methods with dispersion agree on the sign, and span 0.13 eV, or 12% of r²SCAN+rVV10's value."}], "states": [{"state": "the reaction's top", "energy_eV": 0.64, "lengths_Å": {"Si135–C154": 1.97, "Al153–O98": 2.46, "Si135–O98": 1.88, "Al153–C154": 2.4}, "height_of_its_Al_above_the_undisturbed_layer's_highest_heavy_atom_Å": -0.1, "bonded_neighbours_Å": {"O98": "Si79 1.59, Si135 1.88", "Si135": "N145 1.87, O98 1.88, C136 1.88, C140 1.93, C154 1.97, Al153 2.65", "Al153": "C162 1.95, C158 1.97, C154 2.40, N145 1.96, Si135 2.65", "C154": "H155 1.09, H157 1.10, H156 1.10, Si135 1.97, Al153 2.40"}, "bader_charges_e": {"O98": -1.67, "Si135": 3.03, "Al153": 2.41, "C154": -0.78}, "gap_eV": {"r²SCAN+rVV10": 4.11, "HSE06-D3(BJ)": 5.03}, "dipole_e_Å": 0.14}, {"state": "the products on the surface", "energy_eV": -1.52, "lengths_Å": {"Si135–C154": 1.86, "Al153–O98": 1.76, "Si135–O98": 3.18, "Al153–C154": 3.41}, "height_of_its_Al_above_the_undisturbed_layer's_highest_heavy_atom_Å": -0.7, "bonded_neighbours_Å": {"O98": "Si79 1.59, Al153 1.76", "Si135": "N145 1.83, C136 1.86, C154 1.86, C140 1.87", "Al153": "O98 1.76, C162 1.97, C158 1.98, N145 2.01", "C154": "H157 1.09, H156 1.09, H155 1.09, Si135 1.86"}, "bader_charges_e": {"O98": -1.69, "Si135": 2.98, "Al153": 2.46, "C154": -0.77}, "gap_eV": {"r²SCAN+rVV10": 4.0, "HSE06-D3(BJ)": 4.9}, "dipole_e_Å": 0.33}, {"state": "the surface without what leaves", "energy_eV": -1.07, "lengths_Å": {"Al153–O98": 1.77}, "height_of_its_Al_above_the_undisturbed_layer's_highest_heavy_atom_Å": -2.5, "other_changes_among_the_surface's_own_bonds": "H95–O96 formed, and O94–H95 and O96–H97 parted", "bonded_neighbours_Å": {"O98": "Si79 1.57, Al153 1.77", "Al153": "O98 1.77, O94 1.88, C162 1.98, C158 1.99"}, "bader_charges_e": {"O98": -1.69, "Al153": 2.47}, "gap_eV": {"r²SCAN+rVV10": 3.69, "HSE06-D3(BJ)": 4.59}, "dipole_e_Å": 0.1}], "notes_on_the_results": {"doubts": ["Bonds that the equation doesn't show have changed in the surface without what leaves (H97–N127 formed), and its energy includes that."]}}], "not_searched": ["The clean face's reaction AlMe₃ → AlC₂H₆* + CH₃* wasn't searched here."], "rates": {"celsius": [150, 250, 350], "gas_pressure_Pa": 10, "log10_collisions_with_a_site_per_second": [4.5, 4.4, 4.4], "the_whole_molecule": {"vibrations": "estimated", "entropy_of_adsorption_J_per_mol_K_at_250_C_and_1_bar": -183, "desorption": {"log10_prefactor_per_second_at_250_C": 17.8, "arrhenius_activation_energy_eV_at_250_C": {"r²SCAN+rVV10": 1.17, "rev-vdW-DF2": 0.99, "optB88-vdW": 1.14, "HSE06-D3(BJ)": 1.09, "ωB97M-V": 1.17}, "log10_rate_constant_per_second": {"r²SCAN+rVV10": [3.9, 6.6, 8.3], "rev-vdW-DF2": [5.9, 8.2, 9.7], "optB88-vdW": [4.2, 6.8, 8.6], "HSE06-D3(BJ)": [4.8, 7.3, 9.0], "ωB97M-V": [3.8, 6.5, 8.3], "spread": [2.1, 1.7, 1.4]}}, "log10_share_of_sites_taken_if_it_did_not_react": {"r²SCAN+rVV10": [-0.1, -2.1, -3.9], "rev-vdW-DF2": [-1.5, -3.8, -5.3], "optB88-vdW": [-0.2, -2.4, -4.2], "HSE06-D3(BJ)": [-0.5, -2.9, -4.6], "ωB97M-V": [-0.1, -2.1, -3.9], "spread": [1.4, 1.7, 1.4]}}, "reactions": [{"equation": "O–H* + AlMe₃ → O–AlMe₂* + CH₄"}, {"equation": "O–[C₄H₁₂NSi]* + AlMe₃ → O–AlMe₂* + [C₄H₁₂NSi]Me, where the inhibitor's group is in square brackets", "vibrations": "estimated", "over_its_transition_state_from_the_bound_molecule": {"log10_prefactor_per_second_at_250_C": 10.9, "log10_rate_constant_per_second": {"r²SCAN+rVV10": [-11.9, -7.6, -4.6], "rev-vdW-DF2": [-11.1, -6.9, -4.0], "optB88-vdW": [-11.3, -7.1, -4.2], "HSE06-D3(BJ)": [-12.1, -7.7, -4.7], "ωB97M-V": [-11.7, -7.4, -4.5], "spread": [1.0, 0.8, 0.7]}}, "log10_rate_per_site_per_second_if_it_were_the_only_reaction": {"r²SCAN+rVV10": [-12.0, -9.7, -8.6], "rev-vdW-DF2": [-12.6, -10.7, -9.4], "optB88-vdW": [-11.5, -9.5, -8.4], "HSE06-D3(BJ)": [-12.6, -10.6, -9.3], "ωB97M-V": [-11.8, -9.5, -8.4], "spread": [1.1, 1.2, 1.0]}}]}}, "on_the_layer_with_one_molecule_missing": {"the_layer_alone": {"room_above_the_roomiest_site_Å": 5.0, "gap_eV": {"r²SCAN+rVV10": 3.87, "HSE06-D3(BJ)": 4.79}, "band_edges_from_the_vacuum_eV": {"r²SCAN+rVV10": {"highest_filled": -5.25, "lowest_empty": -1.38}, "HSE06-D3(BJ)": {"highest_filled": -5.95, "lowest_empty": -1.16}}, "dipole_e_Å": -0.1}, "binding": {"origin": "It was proposed on the full layer, and DFT began from that layer's structures less the missing molecule, since the search here had found nothing as low.", "value": {"quantity": "adsorption energy of the whole precursor, which is negative where it binds", "eV": {"r²SCAN+rVV10": -1.19, "HSE06-D3(BJ)": -1.16, "optB88-vdW": -1.17, "rev-vdW-DF2": -1.01, "ωB97M-V": -1.17}, "agreement": "The slab's 5 methods with dispersion agree on the sign, and span 0.18 eV, or 15% of r²SCAN+rVV10's value."}, "held_by": "bonding of its Al to an inhibitor's N", "shortest_distances_Å": {"its Al to an inhibitor's N": 2.08}, "height_of_its_Al_above_the_undisturbed_layer's_highest_heavy_atom_Å": 0.8, "bader_charge_of_the_bound_molecule_e": 0.01, "notes_on_the_results": {"doubts": ["The search met a form of the layer that lies 0.30 eV below the one that it was given, and its energies count from that."]}}, "reactions": [{"sort": "exchange of its Me with the face's O–H", "equation": "O–H* + AlMe₃ → O–AlMe₂* + CH₄", "outcome": "DFT converged a saddle, which in the learned potential leads from the whole precursor to the products. On the way in between the inhibitors, the potential found no hump that lay above both its own top of the reaction and a level 1.1 eV under the gas.", "values": [{"quantity": "energy of the saddle, from the layer and the gas apart", "eV": {"r²SCAN+rVV10": -0.41, "HSE06-D3(BJ)": -0.42, "optB88-vdW": -0.49, "rev-vdW-DF2": -0.27, "ωB97M-V": -0.3}, "agreement": "The slab's 5 methods with dispersion agree on the sign, and span 0.22 eV, or 54% of r²SCAN+rVV10's value."}, {"quantity": "barrier, from the bound precursor to the saddle", "eV": {"r²SCAN+rVV10": 0.78, "HSE06-D3(BJ)": 0.74, "optB88-vdW": 0.68, "rev-vdW-DF2": 0.74, "ωB97M-V": 0.87}, "agreement": "The slab's 5 methods with dispersion span 0.19 eV, or 24% of r²SCAN+rVV10's value."}, {"quantity": "that top less the same reaction's on the clean face, each from its own reactants apart, in its own cell and at its own best site, which needn't be the same one", "eV": {"r²SCAN+rVV10": 0.51, "HSE06-D3(BJ)": 0.46, "optB88-vdW": 0.45, "rev-vdW-DF2": 0.52, "ωB97M-V": 0.42}, "agreement": "The slab's 5 methods with dispersion agree on the sign, and span 0.10 eV, or 20% of r²SCAN+rVV10's value."}, {"quantity": "reaction energy with all the products on the surface, from the layer and the gas apart", "eV": {"r²SCAN+rVV10": -2.06, "HSE06-D3(BJ)": -2.09, "optB88-vdW": -2.24, "rev-vdW-DF2": -1.95, "ωB97M-V": -2.11}, "agreement": "The slab's 5 methods with dispersion agree on the sign, and span 0.29 eV, or 14% of r²SCAN+rVV10's value."}, {"quantity": "reaction energy with its last product in the gas, from the layer and the gas apart", "eV": {"r²SCAN+rVV10": -1.87, "HSE06-D3(BJ)": -1.91, "optB88-vdW": -2.02, "rev-vdW-DF2": -1.8, "ωB97M-V": -1.91}, "agreement": "The slab's 5 methods with dispersion agree on the sign, and span 0.22 eV, or 12% of r²SCAN+rVV10's value."}], "states": [{"state": "the reaction's top", "energy_eV": -0.41, "lengths_Å": {"H93–C137": 1.57, "Al136–O92": 1.95, "O92–H93": 1.13, "Al136–C137": 2.09}, "height_of_its_Al_above_the_undisturbed_layer's_highest_heavy_atom_Å": -1.5, "bonded_neighbours_Å": {"O92": "H93 1.13, Si71 1.63, Al136 1.95", "H93": "O92 1.13, Al136 1.85", "Al136": "H93 1.85, O92 1.95, C145 1.95, C141 1.95, C137 2.09", "C137": "H138 1.09, H140 1.09, H139 1.10, Al136 2.09"}, "bader_charges_e": {"O92": -1.57, "H93": 0.54, "Al136": 2.42, "C137": -0.69}, "gap_eV": {"r²SCAN+rVV10": 3.54, "HSE06-D3(BJ)": 4.46}, "dipole_e_Å": -0.35}, {"state": "the products on the surface", "energy_eV": -2.06, "lengths_Å": {"H93–C137": 1.09, "Al136–O92": 1.72, "O92–H93": 4.9, "Al136–C137": 4.14}, "height_of_its_Al_above_the_undisturbed_layer's_highest_heavy_atom_Å": -1.6, "bonded_neighbours_Å": {"O92": "Si71 1.60, Al136 1.72", "H93": "C137 1.09", "Al136": "O92 1.72, C145 1.94, C141 1.94", "C137": "H93 1.09, H139 1.09, H138 1.09, H140 1.09"}, "bader_charges_e": {"O92": -1.69, "H93": 0.02, "Al136": 2.4, "C137": 0.0}, "gap_eV": {"r²SCAN+rVV10": 3.71, "HSE06-D3(BJ)": 4.64}, "dipole_e_Å": -0.09}, {"state": "the surface without what leaves", "energy_eV": -1.87, "lengths_Å": {"Al136–O92": 1.72}, "height_of_its_Al_above_the_undisturbed_layer's_highest_heavy_atom_Å": -2.0, "bonded_neighbours_Å": {"O92": "Si71 1.59, Al136 1.72", "Al136": "O92 1.72, C145 1.94, C141 1.94"}, "bader_charges_e": {"O92": -1.69, "Al136": 2.4}, "gap_eV": {"r²SCAN+rVV10": 3.68, "HSE06-D3(BJ)": 4.62}, "dipole_e_Å": -0.1}], "positions_Å": {"the reaction's top": "Si71 10.25 0.67 14.49; O92 11.06 0.78 15.89; H93 12.07 0.35 16.13; Al136 11.03 -0.28 17.53; C137 13.07 -0.39 17.09; H138 13.51 0.11 17.95; H139 13.70 -0.07 16.24; H140 13.26 -1.46 17.16; C141 10.04 -1.93 17.20; H142 8.97 -1.75 17.09; H143 10.15 -2.62 18.05; H144 10.37 -2.48 16.31; C145 10.63 0.81 19.09; H146 9.57 1.09 19.11; H147 10.81 0.25 20.01; H148 11.21 1.73 19.16"}, "notes_on_the_results": {"doubts": ["The search met a form of the layer that lies 0.30 eV below the one that it was given, and its energies count from that."]}}, {"sort": "an attack across the Si–O bond that anchors the inhibitor", "equation": "O–[C₄H₁₂NSi]* + AlMe₃ → O–AlMe₂* + [C₄H₁₂NSi]Me", "outcome": "DFT converged a saddle, which in the learned potential leads from the whole precursor to the products. On the way in between the inhibitors, the potential found no hump that lay above both its own top of the reaction and a level 1.1 eV under the gas.", "values": [{"quantity": "energy of the saddle, from the layer and the gas apart", "eV": {"r²SCAN+rVV10": 0.9, "HSE06-D3(BJ)": 0.98, "optB88-vdW": 0.84, "rev-vdW-DF2": 1.01, "ωB97M-V": 0.89}, "agreement": "The slab's 5 methods with dispersion agree on the sign, and span 0.17 eV, or 19% of r²SCAN+rVV10's value."}, {"quantity": "barrier, from the bound precursor to the saddle", "eV": {"r²SCAN+rVV10": 2.09, "HSE06-D3(BJ)": 2.14, "optB88-vdW": 2.01, "rev-vdW-DF2": 2.02, "ωB97M-V": 2.06}, "agreement": "The slab's 5 methods with dispersion span 0.13 eV, or 6% of r²SCAN+rVV10's value."}, {"quantity": "reaction energy with all the products on the surface, from the layer and the gas apart", "eV": {"r²SCAN+rVV10": -0.82, "HSE06-D3(BJ)": -0.85, "optB88-vdW": -0.96, "rev-vdW-DF2": -0.76, "ωB97M-V": -0.83}, "agreement": "The slab's 5 methods with dispersion agree on the sign, and span 0.20 eV, or 24% of r²SCAN+rVV10's value."}, {"quantity": "reaction energy with its last product in the gas, from the layer and the gas apart", "eV": {"r²SCAN+rVV10": 0.17, "HSE06-D3(BJ)": 0.2, "optB88-vdW": 0.25, "rev-vdW-DF2": 0.2, "ωB97M-V": 0.15}, "agreement": "The slab's 5 methods with dispersion agree on the sign, and span 0.10 eV, or 59% of r²SCAN+rVV10's value."}], "states": [{"state": "the reaction's top", "energy_eV": 0.9, "lengths_Å": {"Si118–C137": 2.19, "Al136–O99": 1.87, "Si118–O99": 2.01, "Al136–C137": 2.13}, "height_of_its_Al_above_the_undisturbed_layer's_highest_heavy_atom_Å": -1.3, "bonded_neighbours_Å": {"O99": "Si79 1.64, Si118 2.01, Al136 1.87", "Si118": "N128 1.79, C119 1.88, C123 1.89, C137 2.19, O99 2.01", "Al136": "O99 1.87, C141 1.95, C145 1.96, C137 2.13", "C137": "H139 1.09, H140 1.09, H138 1.11, Al136 2.13, Si118 2.19"}, "bader_charges_e": {"O99": -1.71, "Si118": 2.98, "Al136": 2.43, "C137": -0.79}, "gap_eV": {"r²SCAN+rVV10": 3.76, "HSE06-D3(BJ)": 4.68}, "dipole_e_Å": -0.19}, {"state": "the products on the surface", "energy_eV": -0.82, "lengths_Å": {"Si118–C137": 1.87, "Al136–O99": 1.8, "Si118–O99": 3.81, "Al136–C137": 3.52}, "height_of_its_Al_above_the_undisturbed_layer's_highest_heavy_atom_Å": -1.8, "bonded_neighbours_Å": {"O99": "Si79 1.59, Al136 1.80", "Si118": "N128 1.78, C119 1.86, C123 1.86, C137 1.87", "Al136": "O99 1.80, O80 2.07, C145 1.95, C141 1.95, Si79 2.61", "C137": "H138 1.09, H139 1.09, H140 1.09, Si118 1.87"}, "bader_charges_e": {"O99": -1.67, "Si118": 3.0, "Al136": 2.44, "C137": -0.74}, "gap_eV": {"r²SCAN+rVV10": 3.66, "HSE06-D3(BJ)": 4.58}, "dipole_e_Å": -0.27}, {"state": "the surface without what leaves", "energy_eV": 0.17, "lengths_Å": {"Al136–O99": 1.79}, "height_of_its_Al_above_the_undisturbed_layer's_highest_heavy_atom_Å": -1.8, "bonded_neighbours_Å": {"O99": "Si79 1.59, Al136 1.79", "Al136": "O99 1.79, O80 2.11, C145 1.94, C141 1.94, Si79 2.61"}, "bader_charges_e": {"O99": -1.67, "Al136": 2.44}, "gap_eV": {"r²SCAN+rVV10": 3.36, "HSE06-D3(BJ)": 4.27}, "dipole_e_Å": -0.63}], "notes_on_the_results": {"doubts": ["The search met a form of the layer that lies 0.30 eV below the one that it was given, and its energies count from that."]}}], "not_searched": ["The clean face's reaction AlMe₃ → AlC₂H₆* + CH₃* wasn't searched here."], "rates": {"celsius": [150, 250, 350], "gas_pressure_Pa": 10, "log10_collisions_with_a_site_per_second": [4.5, 4.4, 4.4], "the_whole_molecule": {"vibrations": "estimated", "entropy_of_adsorption_J_per_mol_K_at_250_C_and_1_bar": -186, "desorption": {"log10_prefactor_per_second_at_250_C": 17.9, "arrhenius_activation_energy_eV_at_250_C": {"r²SCAN+rVV10": 1.07, "rev-vdW-DF2": 0.89, "optB88-vdW": 1.05, "HSE06-D3(BJ)": 1.04, "ωB97M-V": 1.06}, "log10_rate_constant_per_second": {"r²SCAN+rVV10": [5.2, 7.6, 9.3], "rev-vdW-DF2": [7.3, 9.3, 10.7], "optB88-vdW": [5.4, 7.8, 9.4], "HSE06-D3(BJ)": [5.5, 7.9, 9.5], "ωB97M-V": [5.3, 7.8, 9.4], "spread": [2.1, 1.7, 1.4]}}, "log10_share_of_sites_taken_if_it_did_not_react": {"r²SCAN+rVV10": [-0.8, -3.2, -4.9], "rev-vdW-DF2": [-2.8, -4.9, -6.3], "optB88-vdW": [-0.9, -3.4, -5.0], "HSE06-D3(BJ)": [-1.0, -3.5, -5.1], "ωB97M-V": [-0.9, -3.3, -5.0], "spread": [2.0, 1.7, 1.4]}}, "reactions": [{"equation": "O–H* + AlMe₃ → O–AlMe₂* + CH₄", "vibrations": "calculated and estimated", "over_its_transition_state_from_the_bound_molecule": {"log10_prefactor_per_second_at_250_C": 13.3, "arrhenius_activation_energy_eV_at_250_C": {"r²SCAN+rVV10": 0.7, "rev-vdW-DF2": 0.66, "optB88-vdW": 0.61, "HSE06-D3(BJ)": 0.66, "ωB97M-V": 0.79}, "log10_rate_constant_per_second": {"r²SCAN+rVV10": [5.0, 6.6, 7.7], "rev-vdW-DF2": [5.5, 7.0, 8.0], "optB88-vdW": [6.1, 7.5, 8.4], "HSE06-D3(BJ)": [5.5, 7.0, 8.0], "ωB97M-V": [3.9, 5.7, 6.9], "spread": [2.2, 1.8, 1.5]}}, "log10_reverse_rate_constant_per_second": {"r²SCAN+rVV10": [-5.8, -2.3, 0.1], "rev-vdW-DF2": [-6.1, -2.5, -0.1], "optB88-vdW": [-7.1, -3.3, -0.7], "HSE06-D3(BJ)": [-6.1, -2.5, 0.0], "ωB97M-V": [-7.6, -3.7, -1.1], "spread": [1.8, 1.4, 1.2]}, "desorption_of_its_by_product": "at once", "log10_chance_that_a_colliding_molecule_reacts_before_it_leaves": {"r²SCAN+rVV10": [-0.4, -1.1, -1.6], "rev-vdW-DF2": [-1.8, -2.3, -2.7], "optB88-vdW": [-0.1, -0.5, -1.0], "HSE06-D3(BJ)": [-0.3, -1.0, -1.5], "ωB97M-V": [-1.5, -2.1, -2.5], "spread": [1.7, 1.8, 1.7]}, "log10_rate_per_site_per_second_if_it_were_the_only_reaction": {"r²SCAN+rVV10": [4.0, 3.3, 2.8], "rev-vdW-DF2": [2.7, 2.1, 1.7], "optB88-vdW": [4.4, 4.0, 3.4], "HSE06-D3(BJ)": [4.1, 3.5, 2.9], "ωB97M-V": [3.0, 2.4, 1.9], "spread": [1.7, 1.9, 1.7]}}, {"equation": "O–[C₄H₁₂NSi]* + AlMe₃ → O–AlMe₂* + [C₄H₁₂NSi]Me, where the inhibitor's group is in square brackets", "vibrations": "estimated", "over_its_transition_state_from_the_bound_molecule": {"log10_prefactor_per_second_at_250_C": 11.4, "log10_rate_constant_per_second": {"r²SCAN+rVV10": [-13.4, -8.6, -5.4], "rev-vdW-DF2": [-12.6, -8.0, -4.9], "optB88-vdW": [-12.5, -7.9, -4.8], "HSE06-D3(BJ)": [-14.1, -9.2, -5.9], "ωB97M-V": [-13.1, -8.4, -5.2], "spread": [1.6, 1.3, 1.1]}}, "log10_rate_per_site_per_second_if_it_were_the_only_reaction": {"r²SCAN+rVV10": [-14.1, -11.8, -10.3], "rev-vdW-DF2": [-15.4, -12.9, -11.2], "optB88-vdW": [-13.4, -11.3, -9.8], "HSE06-D3(BJ)": [-15.1, -12.6, -11.0], "ωB97M-V": [-14.0, -11.7, -10.2], "spread": [2.0, 1.6, 1.4]}}]}}, "run_times": ["annealing of the layer with the learned potential PET-MAD and D3(BJ), 2 runs (135 to 152 atoms): 984 to 1,276 s each on 16 vCPUs (AMD EPYC).", "search for the precursor's poses on the layer with the learned potential PET-MAD and D3(BJ), 2 runs (148 to 165 atoms): 657 to 842 s each on 16 vCPUs (AMD EPYC).", "search for the precursor's reaction in the layer with the learned potential PET-MAD and D3(BJ), 4 runs (148 to 165 atoms): 2,305 to 3,164 s each on 16 vCPUs (AMD EPYC).", "r²SCAN+rVV10 relaxation of a molecule in the DFT code, with the learned potential PET-MAD choosing the steps, 4 runs (5 to 22 atoms): 16 to 61 s each on 8 vCPUs (AMD EPYC).", "r²SCAN+rVV10 single point of a molecule in the DFT code, with a search for lower electronic states, 4 runs (5 to 22 atoms): 23 to 147 s each on 8 vCPUs (AMD EPYC, Intel Xeon).", "r²SCAN+rVV10 relaxation, with the learned potential PET-MAD choosing the steps, 25 runs (126 to 165 atoms): 20 to 335 s each on 16 vCPUs (AMD EPYC, Intel Xeon).", "anneals by molecular dynamics, and relaxations with a learned potential, and not DFT, 7 runs (148 to 165 atoms): 134 to 207 s each on one shared H100.", "r²SCAN+rVV10 single point, with a search for lower electronic states, 17 runs (126 to 165 atoms): 51 to 371 s each on 16 vCPUs (AMD EPYC, Intel Xeon).", "r²SCAN+rVV10 search for a saddle in the DFT code, with the learned potential PET-MAD choosing the steps, 6 runs (148 to 165 atoms): 77 to 190 s each on 16 vCPUs (AMD EPYC, Intel Xeon).", "rev-vdW-DF2 single point, with a search for lower electronic states, 3 runs (135 to 152 atoms): 52 to 123 s each on 16 vCPUs (AMD EPYC, Intel Xeon).", "optB88-vdW single point, with a search for lower electronic states, 3 runs (135 to 152 atoms): 44 to 66 s each on 16 vCPUs (AMD EPYC).", "HSE06-D3(BJ) single point, with a search for lower electronic states (152 atoms): 14 s on one H200.", "ωB97M-V single point, with a search for lower electronic states, 2 runs (135 to 152 atoms): 30 to 31 s each on one H100.", "rev-vdW-DF2 single point of a molecule in the DFT code, with a search for lower electronic states, 4 runs (5 to 22 atoms): 16 to 29 s each on 8 vCPUs (AMD EPYC).", "optB88-vdW single point of a molecule in the DFT code, with a search for lower electronic states, 4 runs (5 to 22 atoms): 17 to 27 s each on 8 vCPUs (AMD EPYC).", "HSE06-D3(BJ) single point of a molecule in the DFT code, with a search for lower electronic states, 2 runs (5 to 13 atoms): 14 to 24 s each on 8 vCPUs (AMD EPYC).", "ωB97M-V single point of a molecule in the DFT code, with a search for lower electronic states, 2 runs (5 to 13 atoms): 57 to 60 s each on 8 vCPUs (AMD EPYC).", "HSE06-D3(BJ) single point of a molecule in the DFT code, with a search for lower electronic states (22 atoms): 12 s on one H100.", "ωB97M-V single point of a molecule in the DFT code, with a search for lower electronic states (22 atoms): 16 s on one H100.", "rev-vdW-DF2 single points on 7 structures in the DFT code, with a search for lower electronic states, 2 runs (148 to 165 atoms): 391 to 721 s each on 16 vCPUs (AMD EPYC, Intel Xeon).", "optB88-vdW single points on 7 structures in the DFT code, with a search for lower electronic states, 2 runs (148 to 165 atoms): 318 to 1,411 s each on 16 vCPUs (AMD EPYC, Intel Xeon).", "HSE06-D3(BJ) single points on 7 structures in the DFT code, with a search for lower electronic states (165 atoms): 141 s on one H100.", "ωB97M-V single points on 7 structures in the DFT code, with a search for lower electronic states, 2 runs (148 to 165 atoms): 2,910 to 3,786 s each on 16 vCPUs (AMD EPYC).", "r²SCAN+rVV10 force constants by finite differences in the DFT code, 6 runs (135 to 165 atoms): 291 to 1,181 s each on 16 vCPUs (AMD EPYC, Intel Xeon).", "r²SCAN+rVV10 force constants by finite differences in the DFT code (13 atoms): 360 s on 8 vCPUs (AMD EPYC).", "HSE06-D3(BJ) single point, with a search for lower electronic states (135 atoms): 17 s on one H100.", "HSE06-D3(BJ) single point of a molecule in the DFT code, with a search for lower electronic states (22 atoms): 76 s on 16 vCPUs (Intel Xeon).", "ωB97M-V single point of a molecule in the DFT code, with a search for lower electronic states (22 atoms): 63 s on 16 vCPUs (AMD EPYC).", "HSE06-D3(BJ) single points on 7 structures in the DFT code, with a search for lower electronic states (148 atoms): 1,179 s on 16 vCPUs (AMD EPYC).", "HSE06-D3(BJ) single point, with a search for lower electronic states (148 atoms): 797 s on 16 vCPUs (Intel Xeon).", "ωB97M-V single point, with a search for lower electronic states (148 atoms): 1,576 s on 16 vCPUs (Intel Xeon)."]}